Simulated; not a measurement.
{"formula": "Sr2MgReO6", "space_group": "C2/m", "property": "Bader charges", "method": {"name": "r²SCAN, with Bader's analysis of the density", "program": "our DFT code", "known_error": "In our tests on over 100 crystals, our DFT code's and VASP's mean charges of an element differed by 0.01 e in the median, and by about 0.3 e at most, in perchlorates, where our DFT code's match a calculation with all the electrons."}, "notes": ["A Bader charge is not an oxidation state: in a salt it's usually smaller, and in an alloy it also counts how the atoms share the space.", "Our own script averages the atoms' charges, and gives any maximum of the density on a bond between two like atoms of a non-metal or metalloid to those atoms.", "Electrons between the atoms, as in an electride, count as an atom's unless the density has a maximum there.", "The values leave out spin–orbit coupling.", "The remaining notes are on the crystal's structure and ground state.", "Without a U, r²SCAN can turn an insulating oxide or halide with moments into a metal.", "The magnetic orders were compared without spin–orbit coupling, which is strong on Re, and can change which is lowest.", "r²SCAN can give a metal moments that are too large, or that the real one lacks, and can choose the wrong order."], "values": {"mean_charges_e": {"Sr": 1.64, "Mg": 1.76, "Re": 2.83, "O": -1.31}, "mean_basin_volumes_Å3": {"Sr": 15.8, "Mg": 4.4, "Re": 9.0, "O": 12.9}}, "structure": {"cell": {"a": 9.651, "b": 5.559, "c": 5.601, "beta": 125.41}, "sites": [["Sr", "4i", 0.2499, 0, 0.749], ["Mg", "2a", 0, 0, 0], ["Re", "2d", 0, 0.5, 0.5], ["O", "4i", 0.2586, 0, 0.2182], ["O", "8j", 0.0206, 0.2582, 0.2795]], "relaxed_in": "r²SCAN", "starting_structure": "a measured one from the Crystallography Open Database"}, "ground_state": {"method": "r²SCAN", "program": "our DFT code", "energy_above_hull_meV_per_atom": 0, "magnetic_order": "ferromagnetic"}, "notes_on_the_results": {"notes": ["The remaining notes are on the crystal's structure and ground state.", "The crystal's relaxation began in space group I4/mmm with 10 atoms in the primitive cell, and didn't keep that symmetry.", "The ground state's Fermi level lies about 0.5 eV above a gap of about 1.9 eV, with 1 electron between them for every 10 atoms."]}, "run_times": {"this_property": ["Our DFT code, r²SCAN single point with Bader charges (40 atoms, 256 k-points, spin-polarised): 4.5 min on 16 vCPUs (AMD EPYC)."]}}